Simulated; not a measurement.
{"formula": "TiV2Cu", "space_group": "P4mm", "property": "magnetocrystalline anisotropy and orbital moments", "method": {"name": "r²SCAN with spin–orbit coupling, in the projected form, by second variation, summed by tetrahedra", "program": "dft", "known_error": "On 20 ferromagnetic metals in our tests, given their measured structures and orders, it had the measured easy direction for 16 and the anisotropy constant within a factor of two for 10, but another order can reverse its sign. r²SCAN has no unique form for spins that can tilt. On 60 random magnets with small cells, in the DFT code but with smearing, older PAW data and coarser k-meshes, the spin–orbit part in its multicollinear form, which we trust less, differed from the projected form's by a median of 21%, and had the other sign for 6. In the projected form, second variation came within 10% of self-consistent runs for 56 of the 58 of those that had both."}, "notes": ["The anisotropy is for 0 K, and includes the dipolar energy. We haven't tested the orbital moments against measurements.", "The remaining notes are on the crystal's structure and ground state.", "r²SCAN can give a metal moments that are too large, or that the real one lacks, and can choose the wrong order.", "r²SCAN's large moments on V made several metals' volumes over 5% too large in our tests."], "values": {"anisotropy_constant_MJ_per_m3": 0.16, "anisotropy_energy_meV_per_magnetic_atom": 0.055, "easy_axis": "c", "direction_is_clear_of_the_k_point_error": true, "orbital_moments_μB": {"spins along c": {"Ti": -0.009, "V1": -0.021}, "spins along a": {"Ti": -0.008, "V1": -0.02}}}, "structure": {"cell": {"a": 3.092, "c": 5.901}, "sites": [["Ti", "1a", 0, 0, 0], ["V", "1a", 0, 0, 0.4931], ["V", "1b", 0.5, 0.5, 0.2651], ["Cu", "1b", 0.5, 0.5, 0.7475]], "relaxed_in": "r²SCAN", "starting_structure": "a calculated one from the Alexandria database"}, "ground_state": {"method": "r²SCAN", "program": "dft", "energy_above_hull_meV_per_atom": null, "magnetic_order": "antiferromagnetic"}, "notes_on_the_results": {"notes": ["In the calculated order, spins are opposed in all of the V1–V1 pairs at 3.09 Å and in none at 4.37 Å. An element's sites are numbered as they come in the structure. The real crystal's pattern can be another.", "Spin–orbit coupling is added to the collinear state by second variation. In r²SCAN the spin moments within atomic spheres are Ti ±0.65, V1 ±1.75 μB. The magnetic atoms are taken to be those of V1.", "The easy axis is c. Spins at right angles to it, along a, cost 0.055 meV per magnetic atom more, so K = 0.157 MJ/m³, to within about 0.002 from the k-points and how they are summed.", "In meV per magnetic atom, the energy along a less that along c is made of +0.0340 from spin–orbit coupling in second variation with smearing, +0.0008 from removing the smearing and +0.0205 from the dipolar fields between the atoms (without a sample's shape). Half the change in each element's spin–orbit energy is Ti −0.0029, V +0.0181, Cu +0.0187. That splits what two elements cause together equally between them, and would add up to the first part if second order were exact.", "Orbital moments are means over a site's atoms, projected on orthogonalised (Löwdin) atomic orbitals, in second variation, and positive where parallel to the atom's spin.", "The dipolar part is summed over the spin density of the run without spin–orbit coupling. It leaves out each atom's field on itself, taking an atom to be all the points that lie nearest to it. With touching spheres as the atoms, it would be +0.0227 meV per magnetic atom, in place of +0.0205.", "In its projected form, r²SCAN sees the spin density only along the direction that is being tested, so a tilt of the spins away from that direction has no exchange field.", "The finest k-mesh has 3,456 points. The directions' energies are summed on it by tetrahedra, which have no smearing but converge more slowly with the k-mesh. The density, the spin and orbital moments and the elements' shares have a Gaussian smearing of 0.1 eV. The PAW data and the cutoff, of 495 eV, are the defaults of the DFT code.", "The remaining notes are on the crystal's structure and ground state.", "The energy above the hull isn't given."]}, "run_times": {"this_property": ["r²SCAN single point (8 atoms, 432 k-points, spin-polarised): 24 s on 4 vCPUs (Intel Xeon).", "NumPy and SciPy, dipolar sum over the spin density: 4 s on 4 vCPUs (Intel Xeon).", "r²SCAN single point with force-theorem magnetic anisotropy, continued from the converged state (8 atoms, 432 k-points, 3,456-point k-mesh for the non-self-consistent bands, spin-polarised): 3.3 min on 4 vCPUs (Intel Xeon).", "Together these used 15 vCPU-minutes."]}}